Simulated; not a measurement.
{"formula": "BaCuAl2", "space_group": "R3m", "property": "optical response and colour of a metal", "method": {"name": "r²SCAN", "program": "dft", "known_error": "In our tests on 21 metals, its reflectance near 633 nm missed the measured one by 4 percentage points in the median, but by 19 to 28 in copper, TiN and AuAl₂, and in an earlier test by 38 in VN."}, "notes": ["The spectrum is that of independent particles, without local fields or spin–orbit coupling. The free electrons' damping isn't calculated, but taken as 0.1 eV. The transitions between bands are smeared by 0.1 eV, and their lifetimes, which would smooth peaks and dips, are left out.", "A reflectance is a flat surface's at normal incidence, and the colour is that of its mirror reflection in daylight. They and ε are means over polarisations. The film is free-standing and has that mean ε, and the sunlight is AM1.5G. The sphere is far smaller than the wavelength, and a value for a range is a mean over photon energy. The dip is the lowest clear local minimum from 390 to 750 nm, and its place is only rough.", "r²SCAN puts the filled d bands of Cu too high, so any transitions from them begin too low, in a true metal by some tenths of an eV. These are the figures of the magnetic order that is given, and can change much with that order. The plasma energy and colour can be far off if the moments are false.", "The lowest plasmon is taken as the first energy at which ε₁ rises through zero with an ε₂ under 2, or under 5 if that zero is sharp. The strongest peak of energy loss can lie far higher. Over 8 eV ε₁ often grazes zero, so the plasmon can be many eV wide, and another zero could have counted. Its energy hasn't been tested against measurement."], "caution": "The crystal's structure or ground state is in some doubt; see the notes after the results.", "values": {"unscreened_plasma_energy_of_free_electrons_eV": 4.03, "least_unscreened_plasma_energy_over_polarisations_eV": 2.78, "polarisation_of_plasmon_and_onset": "across c", "lowest_plasmon_eV": 10.53, "interband_onset_eV": null, "reflectance_percent": {"450 nm": 44, "550 nm": 50, "633 nm": 45, "650 nm": 45}, "permittivity_at_633_nm": {"ε1": 1.3, "ε2": 14}, "dip_in_reflectance": {"wavelength_nm": 430, "reflectance_percent": 43}, "interband_ε2": {"0.5 eV": 17, "0.75 eV": 25, "1 eV": 29, "1.25 eV": 24, "1.5 eV": 15, "2 eV": 14, "3 eV": 11, "5 eV": 5.4}, "colour_CIELAB": {"L*": 75, "a*": -5, "b*": 4, "C*": 7}, "sunlight_absorbed_by_an_opaque_piece_percent": 47, "daylight_through_a_10_nm_film_percent": 31, "width_of_hyperbolic_range_eV": 0.0, "absorption_of_a_small_sphere_in_water_um2_per_um3": {"400 to 700 nm": 18, "700 to 1350 nm": 8.0}, "mean_interband_ε2_from_800_to_2500_nm": 23}, "structure": {"cell": {"a": 4.32, "c": 18.508}, "sites": [["Ba", "3a", 0, 0, 0], ["Cu", "3a", 0, 0, 0.18], ["Al", "3a", 0, 0, 0.5233], ["Al", "3a", 0, 0, 0.804]], "relaxed_in": "r²SCAN", "starting_structure": "a calculated one from the Alexandria database"}, "ground_state": {"method": "r²SCAN", "program": "dft", "energy_above_hull_meV_per_atom": 69, "magnetic_order": "ferromagnetic", "kind_of_order_is_decided_in_this_method": false}, "notes_on_the_results": {"notes": ["The free electrons' plasma energy is 4.03 eV (4.5 across c and 2.8 along c). The plasmon is given for light polarised across c, where the crystal conducts best. With the transitions between bands, the lowest plasmon lies at 10.53 eV, where that polarisation's ε₁ rises through zero and ε₂, with the free electrons' part, is 0.51.", "Up to 8 eV, the mean ε₂ of the transitions between bands has a local peak of 30 at 0.9 eV. For light polarised across c, the ε₂ of the transitions between bands is already over 1 at 0.3 eV, the lowest energy that is looked at, so no onset is given. A clear window, in which it stays under 1 just above the plasmon, is looked for only where the plasmon lies under 5 eV.", "At 633 nm, by axis, ε is −0.69 + 17i across c and 5.2 + 7.8i along c. Depending on the polarisation, it reflects 52% across c and 31% along c, a contrast of 21 points.", "The absorption of a small sphere of it in water has no strong, clear peak between 0.5 and 5 eV, but rises to 112 μm² per μm³ by 5 eV. The sphere's plasmon needs ε₁ near −3.5 and a small ε₂.", "From 1.57 eV to 4.19 eV, ε₁ is negative for one polarisation and positive for another, and that is the widest of several such stretches. But to count as hyperbolic it has to be larger in size than ε₂ in both, and no such range is 0.05 eV wide. Within that stretch it comes nearest at 3.56 eV, where ε is −6.2 + 10i across c and 3.5 + 8.5i along c.", "The remaining notes are on the crystal's structure and ground state.", "The crystal lies 69 meV per atom above another structure of this formula, one built by analogy with a form of MgCuAl₂, in space group Cmcm.", "The magnetic order is undecided, since no order with opposed spins was tried. DFT often gives a metal weak moments that the real one lacks, so this one's may not be real."]}, "run_times": {"this_property": ["r²SCAN single point with independent-particle optics (4 atoms, 2,560 k-points, 52 bands, k·p interpolation between the k-points, spin-polarised): 44 s on 16 vCPUs (Intel Xeon)."]}}